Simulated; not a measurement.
{"formula": "Sr3SeF3", "space_group": "R-3", "property": "electric field gradients and quadrupole couplings", "method": {"name": "r²SCAN", "program": "dft", "known_error": "In our tests on 74 crystals, 83 quadrupole couplings of various elements lay typically 10% from the measured ones, and within 25% four times in five, though small ones can be far off."}, "notes": ["The gradients are for atoms at rest. Vzz is the tensor's principal value of largest size. A coupling is the size of eQVzz/h, for the isotope's tabulated quadrupole moment Q (Stone, IAEA, INDC(NDS)-0833, 2021)."], "structure": {"cell": {"a": 7.284, "c": 21.085}, "sites": [["Sr", "18f", 0.0004, 0.3274, 0.0881], ["Se", "6c", 0, 0, 0.3333], ["F", "18f", 0.002, 0.3322, 0.2057]], "relaxed_in": "r²SCAN", "starting_structure": "a calculated one from the Alexandria database"}, "values": {"sites": {"Sr": {"Vzz_1e21_V_per_m2": 2.91, "asymmetry": 0.58, "Vzz_axis": "towards a neighbouring F", "isotope": "87Sr", "quadrupole_coupling_size_MHz": 21.5, "highest_NQR_line_MHz": 3.48}, "Se": {"Vzz_1e21_V_per_m2": 2.96, "asymmetry": 0.0}, "F": {"Vzz_1e21_V_per_m2": -0.98, "asymmetry": 0.26}}}, "ground_state": {"method": "r²SCAN", "program": "dft", "energy_above_hull_meV_per_atom": 78, "magnetic_order": "none"}, "notes_on_the_results": {"notes": ["The remaining notes are on the crystal's structure and ground state.", "At its size, the gap in r²SCAN is typically 20 to 40% too narrow, by our tests, and can be under half the real one."]}, "run_times": {"this_property": ["r²SCAN single point with electric field gradients (14 atoms, 5×5×5 k-mesh): 16 s on 4 vCPUs (AMD EPYC)."]}}